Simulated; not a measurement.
{"film": "amorphous In–Ga oxide (In:Ga = 3:1)", "defect": "an oxygen vacancy", "method": "Plane-wave PAW DFT in VASP 6.6.1, with the potentials In_d, Ga_d_GW, Zn, O and H, at 450 eV, in a periodic amorphous cell of about 72 metal atoms, made self-consistent at the one k-point (¼, ¼, ¼). Each run begins with a rough one in PBEsol, which in a charged cell gives a BRMIX warning, as it starts from neutral atoms. Every run is a single point at a structure that r²SCAN relaxed in our DFT code, in a cell that a learned potential had quenched. A defect's structure is a minimum from a search about one site. It needn't be the lowest there, nor its charge the stable one. The cell has one defect for about 100 O, and a uniform background cancels any charge. Its O are matched to the perfect film's by the least movement, which also names any vacant site, and a distance from the defect is from the nearest of that site and its H. The O K edge is the absorption of X-rays by one O's 1s electron, in the dipole approximation, as the mean of three polarisations. The cell is made self-consistent, without spin, with a whole 1s electron or half of one taken from that O and from the cell, in the meta-GGA r²SCAN or LAK. With that density held, the empty levels are found at four special k-points. A line's energy is its level, plus the cost in total energy of the whole hole in the same functional, plus one constant for each method, which puts crystalline ZnO's highest peak at 537.6 eV, the median of seven published spectra, which span 1.1 eV. Lines are Gaussians, 1 eV wide at half height, and there are no vibrations or excitations of a second electron. Everything is for 528 to 548 eV. The edge is where the cross-section first reaches 0.25 Mb, the mean energy is weighted by it, and a peak is a maximum that stands out by 3% of the highest. An initial-state shift is the depth of r²SCAN's 1s level with no hole, less the mean in the perfect cell. For that, the levels of the half of the atoms that lie furthest from the defect are aligned with the perfect cell's. The O is the hydroxyl's, or at a vacancy the one within 4 Å whose level the vacancy changes most, up or down. It's compared with the O at the same site of the perfect film. A film's spectrum would be the mean over all its O. In, Ga and Zn count as bonded to O within 2.65, 2.35 and 2.5 Å, and to H within 2.45, 2.2 and 2.25, and H to O within 1.3.", "film's_making": "The film is modelled by 8 cubic, periodic and stoichiometric cells of 180 atoms, with no surface and no hydrogen of their own. A learned potential cooled each from a melt, at 10 K/ps from 1,900 to 700 K, at no pressure. r²SCAN relaxed the cells to zero pressure, though a cube keeps a shear stress of about 1 GPa, and aged them: it put a vacancy (neutral, and +2) or a proton at each O, or a hydride beside each metal atom, relaxed, undid that and relaxed again, and kept any form that was over 0.04 eV lower with no O–O or metal–metal bond. A wider search can still find lower ones. A sputtered or ALD film isn't made so, and its structure may differ.", "known_errors": "At three sites in r²SCAN with a whole hole, a 3×3×3 mesh in place of the four k-points changed the cross-section by 1% on average, and moved the edge and peaks by at most 0.1 eV, though a faint peak can come or go. No larger cell was tried, and no second code has repeated a spectrum.", "lab_check": "Six measured peaks of crystalline β-Ga₂O₃, In₂O₃ and Mg(OH)₂ were compared with our nearest ones. On the scale that we had fixed beforehand, from the highest peaks of ZnO and MgO, r²SCAN's with a whole hole were 1.0 eV off on average, or 30% of the peaks' spacing, which misses our bar of 15%. That matched different peaks of MgO, so after seeing the spectra we set the scale here on ZnO alone. On it the miss is 0.5 eV (15%) with a whole hole in either functional, which is no fresh test. Half a hole does as well on the oxides, but gives no separate first peak in the hydroxide. The heights weren't checked, and we found no measured spectrum of a film like these or of a defect.", "series": "O K edges: oxygen vacancies in amorphous In–Ga oxide (In:Ga = 3:1)", "cell": {"name": "cell 6, site 151", "atoms_with_no_defect": "In54 Ga18 O108", "side_Å": 13.28, "film's_density_g/cm³": 6.51}, "charge": "0", "metals_about_the_vacant_site_in_the_perfect_film": "In2Ga", "atoms_within_4_Å_of_the_defect_or_described_below,_by_their_numbers_in_this_cell,_xyz_in_Å": "the vacant site: 0.00 0.00 0.00; In 30: -0.89 0.83 -1.40; In 33: -0.79 0.47 1.85; Ga 58: 0.30 -2.11 -0.14; O 155: -1.12 -1.73 1.30; O 84: 1.71 -1.92 1.06; O 80: 0.66 2.27 -1.59; O 120: -1.33 -2.36 -1.22; O 148: -0.16 -0.27 -3.23; O 107: 1.51 -2.27 -1.82; O 114: -0.41 2.55 2.04; O 100: 1.40 0.76 2.90; O 79: -3.26 0.04 -0.99; In 9: 2.84 -0.36 1.85; In 16: -3.00 -1.78 0.09; O 76: -2.76 1.39 1.77; O 159: -2.07 2.81 -0.72; Ga 61: 1.78 3.09 -0.40; O 158: -1.18 -0.61 3.70; In 19: -0.24 -2.42 -3.13; O 117: 2.56 2.77 1.25", "about_this_form": ["In r²SCAN this form's highest filled level lies over the conduction edge or within 0.3 eV of it, so in a larger cell the band may take its electrons.", "The perfect film here is a lower form of the cell, to which the search for this defect led."], "O": "atom 155", "is": "the most changed O within 4 Å", "neighbours_(and_how_many_O_each_metal_has)": "Ga at 1.91 Å (4 O), Ga at 2.06 Å (5 O), In at 2.24 Å (6 O), In at 2.30 Å (5 O)", "from_the_defect_Å": 2.44, "in_the_perfect_film": "Ga at 1.86 Å (4 O), Ga at 2.09 Å (6 O), In at 2.19 Å (6 O), In at 2.40 Å (6 O)", "moved_from_there_Å": 0.18, "initial-state_shift_in_r²SCAN_eV": 0.36, "of_which_the_change_from_the_perfect_film_eV": 0.53, "absorption_in_the_perfect_film": {"cross-section_in_Mb_at_every_0.5_eV_from_528_eV": {"r²SCAN, whole hole": "0.00 0.00 0.00 0.00 0.00 0.02 0.05 0.14 0.29 0.51 0.72 0.77 0.70 0.69 0.75 0.74 0.72 0.76 0.84 0.82 0.76 0.81 0.94 0.96 0.78 0.55 0.47 0.51 0.52 0.44 0.35 0.29 0.26 0.28 0.30 0.33 0.36 0.38 0.34 0.29 0.29", "r²SCAN, half a hole": "0.00 0.00 0.00 0.00 0.02 0.05 0.10 0.20 0.33 0.54 0.71 0.70 0.62 0.66 0.76 0.76 0.76 0.85 0.90 0.85 0.86 0.97 1.20 1.25 0.98 0.71 0.66 0.73 0.73 0.58 0.43 0.35 0.35 0.36 0.36 0.39 0.43 0.40 0.35 0.33 0.36", "LAK, whole hole": "0.00 0.00 0.00 0.00 0.00 0.02 0.06 0.15 0.30 0.50 0.69 0.75 0.70 0.69 0.75 0.74 0.70 0.73 0.78 0.76 0.72 0.77 0.87 0.90 0.75 0.54 0.48 0.51 0.50 0.42 0.34 0.28 0.26 0.27 0.30 0.32 0.36 0.38 0.33 0.29 0.29"}, "peaks_in_eV_(and_Mb)": {"r²SCAN, whole hole": "533.3 (0.77), 535.1 (0.76), 537.1 (0.85), 539.3 (0.98), 541.8 (0.52), 546.4 (0.38)", "r²SCAN, half a hole": "533.2 (0.73), 536.9 (0.90), 539.3 (1.28), 541.7 (0.75), 546.0 (0.43)", "LAK, whole hole": "533.4 (0.75), 535.1 (0.75), 537.1 (0.79), 539.3 (0.91), 541.7 (0.52), 546.4 (0.38)"}, "edge_eV": {"r²SCAN, whole hole": 531.89, "r²SCAN, half a hole": 531.72, "LAK, whole hole": 531.86}, "mean_energy_eV": {"r²SCAN, whole hole": 538.62, "r²SCAN, half a hole": 538.89, "LAK, whole hole": 538.62}}, "absorption_with_the_defect": {"cross-section_in_Mb_at_every_0.5_eV_from_528_eV": {"r²SCAN, whole hole": "0.00 0.00 0.00 0.00 0.01 0.04 0.12 0.27 0.47 0.61 0.72 0.73 0.68 0.60 0.58 0.71 0.84 0.87 0.83 0.75 0.69 0.72 0.83 0.91 0.80 0.55 0.38 0.36 0.40 0.42 0.40 0.36 0.29 0.28 0.30 0.33 0.36 0.37 0.36 0.31 0.29", "r²SCAN, half a hole": "0.00 0.00 0.00 0.01 0.06 0.12 0.22 0.41 0.58 0.67 0.68 0.65 0.62 0.58 0.66 0.85 0.95 0.97 0.91 0.82 0.80 0.88 1.08 1.20 0.97 0.66 0.53 0.54 0.54 0.53 0.48 0.39 0.35 0.35 0.37 0.40 0.43 0.42 0.36 0.33 0.33", "LAK, whole hole": "0.00 0.00 0.00 0.00 0.01 0.05 0.13 0.29 0.47 0.60 0.70 0.71 0.67 0.59 0.58 0.71 0.82 0.83 0.79 0.71 0.65 0.69 0.78 0.86 0.74 0.52 0.37 0.36 0.40 0.40 0.38 0.34 0.28 0.28 0.31 0.34 0.36 0.37 0.35 0.30 0.29"}, "peaks_in_eV_(and_Mb)": {"r²SCAN, whole hole": "533.3 (0.74), 536.4 (0.87), 539.5 (0.91), 542.4 (0.42), 546.6 (0.37)", "r²SCAN, half a hole": "532.8 (0.69), 536.4 (0.97), 539.4 (1.20), 546.2 (0.43)", "LAK, whole hole": "533.3 (0.72), 536.3 (0.83), 539.5 (0.86), 542.2 (0.40), 546.4 (0.37)"}, "edge_eV": {"r²SCAN, whole hole": 531.45, "r²SCAN, half a hole": 531.08, "LAK, whole hole": 531.4}, "mean_energy_eV": {"r²SCAN, whole hole": 538.48, "r²SCAN, half a hole": 538.57, "LAK, whole hole": 538.46}}, "change_from_the_perfect_film_eV": {"edge": {"r²SCAN, whole hole": -0.43, "r²SCAN, half a hole": -0.64, "LAK, whole hole": -0.46}, "mean energy": {"r²SCAN, whole hole": -0.15, "r²SCAN, half a hole": -0.32, "LAK, whole hole": -0.17}}, "run_times": ["r²SCAN ground state, with core levels and field gradients, in VASP, 2 runs (179 to 180 atoms): 709 to 1,369 s each on 16 vCPUs (AMD EPYC).", "r²SCAN single point with a core hole, and its absorption at that density, in VASP, 2 runs (179 to 180 atoms): 2,512 to 3,279 s each on 16 vCPUs (AMD EPYC).", "r²SCAN single point with half a core hole, and its absorption at that density, in VASP, 2 runs (179 to 180 atoms): 1,924 to 3,583 s each on 16 vCPUs (AMD EPYC).", "LAK single point with a core hole, and its absorption at that density, in VASP, 2 runs (179 to 180 atoms): 1,765 to 3,049 s each on 16 vCPUs (AMD EPYC, Intel Xeon).", "LAK ground state, with core levels and field gradients, in VASP, 2 runs (179 to 180 atoms): 866 to 1,250 s each on 16 vCPUs (AMD EPYC)."]}